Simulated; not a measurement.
{"formula": "NaGaTe2", "space_group": "I4/mcm", "property": "relaxed structure and formation energy", "method": {"name": "r²SCAN+rVV10", "program": "dft", "known_error": "On compounds with a large volume per atom in our tests, it missed measured formation enthalpies by 0.06 eV per atom and volumes by 1.7% on average. Its competing phases and elements may have used one too. Put on one zero, their energies agreed within 0.13 meV per atom in nine of ten, but about one magnetic run in fifty ended in another state."}, "notes": ["A learned potential took the relaxation's first steps, and DFT finished it. No distortion of lower symmetry was looked for, except any that an order of spins or orbitals brings, so the crystal may be unstable against one.", "The values with spin–orbit coupling rest on a further run, with no atom moved. All the others leave it out.", "The hull is built from a list of measured and predicted phases of these elements, in the same method. Most of those were relaxed by a learned potential and then loosely by DFT, which in a few left the potential's cell as it was.", "The formation energy is relative to bcc Na, α-Ga and trigonal Te."], "caution": "Some of these results are doubtful; see the notes after them.", "structure": {"cell": {"a": 8.159, "c": 6.807}, "sites": [["Na", "4a", 0, 0, 0.25], ["Ga", "4b", 0, 0.5, 0.25], ["Te", "8h", 0.1755, 0.6755, 0]], "relaxed_in": "r²SCAN+rVV10", "before_relaxation": {"source": "a calculated one from the Materials Project", "space_group": "I4/mcm", "cell": {"a": 8.22, "c": 6.866}, "sites": [["Na", "4a", 0, 0, 0.25], ["Ga", "4b", 0, 0.5, 0.25], ["Te", "8h", 0.1739, 0.6739, 0]]}}, "values": {"formation_energy_eV_per_atom": -0.706, "energy_above_hull_meV_per_atom": 0, "cohesive_energy_eV_per_atom": 3.0, "band_gap_eV": 0.48, "gap_is_direct": false, "least_direct_gap_eV": 0.62, "density_g_per_cm3": 5.1, "volume_Å3_per_atom": 28.32, "magnetic_order": "none", "formation_energy_with_spin_orbit_eV_per_atom": -0.7, "band_gap_with_spin_orbit_eV": 0.4, "least_direct_gap_with_spin_orbit_eV": 0.64, "dimensions_of_bonding": 3, "is_polar": false, "nearest_neighbours_Å": {"Ga–Te": 2.64, "Na–Na": 3.4}, "neighbours": {"Na": "2 Na at 3.40 Å and 8 Te at 3.46 Å", "Ga": "4 Te at 2.64 Å [GaTe₄ tetrahedron, angles 100 to 114°]", "Te": "2 Ga at 2.64 Å (80° apart) and 4 Na at 3.46 Å"}, "shortest_distances_of_other_pairs_Å": {"Ga–Ga": 3.4}, "lowest_mixture_of_other_formulas": [{"formula": "NaGa3Te5", "space_group": "R32", "share_of_atoms": 0.45, "formation_energy_eV_per_atom": -0.561, "structure_is_from": "the Materials Project"}, {"formula": "Na5Ga2Te6", "space_group": "Cmc2_1", "share_of_atoms": 0.433, "formation_energy_eV_per_atom": -0.837, "structure_is_by_analogy": true}, {"formula": "Na2Ga2Te3", "space_group": "C2/m", "share_of_atoms": 0.117, "formation_energy_eV_per_atom": -0.747, "structure_is_by_analogy": true}], "energy_above_that_mixture_meV_per_atom": -3}, "notes_on_the_results": {"notes": ["With a gap as narrow as this crystal's, r²SCAN+rVV10 can put the wrong valley lowest, as it does in Ge.", "Through its 8 Te, Na shares faces with 2 Na, edges with 4 Na and 4 Ga, and corners with 8 Na and 8 Ga. Through its 4 Te, Ga shares edges with 4 Na and 2 Ga, and corners with 8 Na.", "An estimate puts this formula's other structure higher. It rests on a stored DFT result in the DFT code's r²SCAN, shifted by a fit to the scale of the DFT code's r²SCAN+rVV10. Only the shift depends on a structure that a learned potential relaxed. The nearest is in space group I-42d, and is estimated to lie about 20 meV per atom higher.", "The relaxed crystal is itself among the listed phases, one from the Materials Project, and the Materials Project or the COD lists a sample in its space group.", "No moments survive from a start with parallel spins.", "The band gap is indirect, from a point near k = (0.25, 0.25, 0) to the zone-boundary point k = (1, 0, 0). The least direct gap lies at the zone-boundary point k = (1, 0, 0). Here k is in the reciprocal axes of the conventional cell.", "In r²SCAN+rVV10, a gap as narrow as this crystal's is often half the real one, or less."]}, "run_times": {"relaxation_and_ground_state": ["r²SCAN+rVV10 single point, 3 runs (8 atoms): from 7 s (45 k-points) to 14 s (192 k-points) on 4 vCPUs (AMD EPYC), summing to 30 s.", "r²SCAN+rVV10 relaxation (8 atoms, 45 k-points, 6 steps): 10 s on 4 vCPUs (AMD EPYC).", "r²SCAN+rVV10 single point with band energies, 2 runs (8 atoms, 5×5×5 k-mesh): 8 s (bands at 11 k-points) and 13 s (bands at 59 k-points) on 4 vCPUs (AMD EPYC).", "r²SCAN+rVV10+SOC single point with band energies (8 atoms, 45 k-points, bands at 9 k-points): 8 s on 16 vCPUs (AMD EPYC).", "Together these used 6.2 vCPU-minutes."]}}